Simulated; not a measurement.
{"formula": "Ba2ZnBi6", "space_group": "C2/m", "property": "optical response and colour of a metal", "method": {"name": "r²SCAN+rVV10", "program": "dft", "known_error": "In our tests on 21 metals, its reflectance near 633 nm missed the measured one by 4 percentage points in the median, but by 19 to 28 in copper, TiN and AuAl₂, and in an earlier test by 38 in VN."}, "notes": ["The spectrum is that of independent particles, without local fields or spin–orbit coupling. The free electrons' damping isn't calculated, but taken as 0.1 eV. The transitions between bands are smeared by 0.1 eV, and their lifetimes, which would smooth peaks and dips, are left out.", "A reflectance is a flat surface's at normal incidence, and the colour is that of its mirror reflection in daylight. They and ε are means over polarisations. The film is free-standing and has that mean ε, and the sunlight is AM1.5G. The sphere is far smaller than the wavelength, and a value for a range is a mean over photon energy.", "The lowest plasmon is taken as the first energy at which ε₁ rises through zero with an ε₂ under 2, or under 5 if that zero is sharp. The strongest peak of energy loss can lie far higher. Over 8 eV ε₁ often grazes zero, so the plasmon can be many eV wide, and another zero could have counted. Its energy hasn't been tested against measurement."], "values": {"unscreened_plasma_energy_of_free_electrons_eV": 4.39, "least_unscreened_plasma_energy_over_polarisations_eV": 3.3, "polarisation_of_plasmon_and_onset": "in the direction in which the crystal conducts best", "lowest_plasmon_eV": 10.97, "interband_onset_eV": null, "reflectance_percent": {"450 nm": 60, "550 nm": 65, "633 nm": 66, "650 nm": 66}, "permittivity_at_633_nm": {"ε1": -10, "ε2": 21}, "interband_ε2": {"0.5 eV": 76, "0.75 eV": 60, "1 eV": 46, "1.25 eV": 35, "1.5 eV": 28, "2 eV": 20, "3 eV": 10, "5 eV": 5.6}, "plasmonic_quality_−ε1/ε2_at_633_nm": 0.49, "colour_CIELAB": {"L*": 84, "a*": 0, "b*": 4, "C*": 4}, "sunlight_absorbed_by_an_opaque_piece_percent": 33, "daylight_through_a_10_nm_film_percent": 23, "width_of_hyperbolic_range_eV": 0.0, "absorption_of_a_small_sphere_in_water_um2_per_um3": {"400 to 700 nm": 17, "700 to 1350 nm": 3.9}, "mean_interband_ε2_from_800_to_2500_nm": 47}, "structure": {"cell": {"a": 12.838, "b": 7.147, "c": 8.858, "beta": 133.97}, "sites": [["Ba", "4i", 0.4461, 0, 0.1883], ["Zn", "2a", 0, 0, 0], ["Bi", "4i", 0.0509, 0, 0.7366], ["Bi", "8j", 0.248, 0.2574, 0.6844]], "relaxed_in": "r²SCAN+rVV10", "starting_structure": "a calculated one from the Alexandria database"}, "ground_state": {"method": "r²SCAN+rVV10", "program": "dft", "energy_above_hull_meV_per_atom": 85, "magnetic_order": "none"}, "notes_on_the_results": {"notes": ["The free electrons' plasma energy is 4.39 eV (5.0 at 11° from a, 4.7 along b and 3.3 at 55° from c). The plasmon is given for light polarised in the direction in which the crystal conducts best. With the transitions between bands, the lowest plasmon lies at 10.97 eV, where that polarisation's ε₁ rises through zero and ε₂, with the free electrons' part, is 0.74.", "For light polarised in the direction in which the crystal conducts best, the ε₂ of the transitions between bands is already over 1 at 0.3 eV, the lowest energy that is looked at, so no onset is given. A clear window, in which it stays under 1 just above the plasmon, is looked for only where the plasmon lies under 5 eV.", "At 633 nm, by axis, ε is −16 + 14i at 21° from a, −13 + 27i along b and −1.6 + 21i at 65° from c. Depending on the polarisation, the reflectance runs from 56 to 74%, a contrast of 18 points.", "The absorption of a small sphere of it in water has no strong, clear peak between 0.5 and 5 eV, but rises to 94 μm² per μm³ by 5 eV. The sphere's plasmon needs ε₁ near −3.5 and a small ε₂.", "From 0.76 eV to 0.98 eV, ε₁ is negative for one polarisation and positive for another. But to count as hyperbolic it has to be larger in size than ε₂ in both, and no such range is 0.05 eV wide. Within that stretch it comes nearest at 0.84 eV, where ε is −49 + 87i at 13° from a and 2.8 + 43i at 57° from c."]}, "run_times": {"this_property": ["r²SCAN+rVV10 single point with independent-particle optics (9 atoms, 6×6×6 k-mesh, 152 bands, k·p interpolation between the k-points): 38 s on 16 vCPUs (AMD EPYC)."]}}